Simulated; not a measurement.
{"formula": "GaUBr5", "space_group": "C2/c", "property": "effective masses", "method": {"name": "r²SCAN+U without spin–orbit coupling or phonons, as the bare bands' conductivity masses, averaged over each edge's carriers at 300 K", "program": "The DFT code and BoltzTraP2 26.3.1", "known_error": "We have no test on magnets or on bands as narrow as its electrons', whose masses depend strongly on the functional and the U, and whose real carriers often hop as small polarons."}, "notes": ["A carrier's mass is the harmonic mean over directions.", "The distance to the next band is the least at one k-point, among the states within 0.1 eV of the edge.", "A density-of-states mass is that of one band with both spins which would hold as many carriers.", "The moments are held in their order, which a real crystal may have lost at 300 K. Another order, even of nearly the same energy, can halve or double a heavy mass.", "Values are capped at 50 mₑ. A heavier mass is only rough, and the interpolation's noise can make it far too light.", "These masses can depend strongly on the U, and with the same U two codes differed by a quarter in one of our tests. Real carriers in such a crystal may hop as small polarons, which are left out.", "In reality an actinide's 5f bands are much changed by spin–orbit coupling and by correlation, which are left out, so the figures for any edge that is made of them are only a rough guide.", "Coordinates of k are in the reciprocal axes of the conventional cell.", "The remaining notes are on the crystal's structure and ground state.", "The ground state's moments on uranium are the spins alone, without the orbital moments that spin–orbit coupling brings. The real moments on uranium, and their order, may be quite different, or they may vanish.", "In our tests on UO₂, CeO₂ and CeF₃, the gap in r²SCAN+U was about 1 to 3 eV too narrow (against the measured gaps in Chen and Kaltsoyannis, J. Phys. Chem. C 126, 11426, 2022; Lukens et al., Chemical Science, 2023; and Itoh et al., Journal of Luminescence, 2009).", "With spin–orbit coupling a gap in r²SCAN+U is usually too narrow, so it needn't be nearer the real one than the gap without.", "r²SCAN+U can choose the wrong magnetic order, or give one to a crystal that really has none."], "caution": "Some of these results are doubtful; see the notes after them.", "structure": {"cell": {"a": 12.398, "b": 8.853, "c": 10.871, "beta": 114.84}, "sites": [["Ga", "4e", 0, 0.4968, 0.25], ["U", "4a", 0, 0, 0], ["Br", "4e", 0, 0.1116, 0.25], ["Br", "8f", 0.0782, 0.2861, 0.9713], ["Br", "8f", 0.2288, 0.0936, 0.64]], "relaxed_in": "r²SCAN+U (U = 1 eV on uranium)", "starting_structure": "a calculated one from the Alexandria database"}, "values": {"electron_mass_mₑ": "over 50", "electron_masses_by_direction_mₑ": {"at 19° from the normal to the bc plane": 32, "along b": "over 50", "at 19° from c": "over 50"}, "electron_density_of_states_mass_mₑ": 14, "effective_density_of_conduction_states_at_300_K_per_cm3": 1.3e+21, "conduction_bottom_at": "zone-boundary point k = (1, 0, 0)", "distance_to_the_next_conduction_band_of_its_spin_eV": 0.0, "distance_to_the_conduction_bottom_of_the_other_spin_eV": 1.02, "hole_mass_mₑ": 2.1, "hole_masses_by_direction_mₑ": {"at 19° from the normal to the bc plane": 1.3, "along b": 2.1, "at 19° from c": 5.0}, "hole_density_of_states_mass_mₑ": 1.3, "effective_density_of_valence_states_at_300_K_per_cm3": 3.5e+19, "valence_top_at": "zone-boundary point k = (1, 0, 0)", "distance_to_the_next_valence_band_of_its_spin_eV": 0.12, "distance_to_the_valence_top_of_the_other_spin_eV": 0.21}, "ground_state": {"method": "r²SCAN+U", "program": "dft", "energy_above_hull_meV_per_atom": 148, "magnetic_order": "ferromagnetic", "kind_of_order_is_decided_in_this_method": false}, "notes_on_the_results": {"notes": ["Electrons, whose edge lies at the zone-boundary point k = (1, 0, 0): 32.5 mₑ at 19° from the normal to the bc plane, 64 along b and 210 at 19° from c, with a harmonic mean of 59. Their density-of-states mass, that of one band with both spins which would hold as many carriers as all their valleys do, is 14.0 mₑ. At the edge's own wavevector, the next band of its spin lies 0.04 eV higher. Among the states within 0.1 eV of the edge, that vertical distance falls to zero. The other spin's edge lies about 1.02 eV higher.", "The gap of these bands, 1.55 eV, is well under HSE06's, 2.60, so their edges may be other states than the real ones, or have other shapes.", "The remaining notes are on the crystal's structure and ground state.", "The magnetic order is undecided, since the lowest states are too close to rank with confidence.", "The gap depends on the order: in r²SCAN+U and on the same k-points, another state, with opposed spins and no net moment, has a gap that is 0.06 eV wider."]}, "run_times": {"this_property": ["r²SCAN+U single point with band energies, 5 runs (14 atoms, 96 k-points, spin-polarised): from 63 s (bands at 42 k-points) to 9.1 min (bands at 320 k-points) on 16 vCPUs (Intel Xeon), summing to 21 min.", "BoltzTraP2, band interpolation and Boltzmann transport (14 atoms, 14 bands, 251 irreducible k-points): 13 s on 4 vCPUs (AMD EPYC).", "Together these used 5.7 vCPU-hours."]}}